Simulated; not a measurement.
{"formula": "Rb3NiF7", "space_group": "P4/mbm", "property": "effective masses", "method": {"name": "r²SCAN+U without spin–orbit coupling or phonons, as the bare bands' conductivity masses, averaged over each edge's carriers at 300 K", "program": "The DFT code and BoltzTraP2 26.3.1"}, "notes": ["A carrier's mass is the harmonic mean over directions.", "The distance to the next band is the least at one k-point, among the states within 0.1 eV of the edge.", "Values are capped at 50 mₑ. A heavier mass is only rough, and the interpolation's noise can make it far too light.", "The remaining notes are on the crystal's structure and ground state.", "In a compound of low-spin Fe, Co or Ni without moments, the gap in r²SCAN+U can be too wide as well as too narrow."], "caution": "Some of these results are doubtful; see the notes after them.", "values": {"electron_mass_mₑ": 33, "electron_masses_by_direction_mₑ": {"in the ab plane": "over 50", "along c": 14}, "electron_density_of_states_mass_mₑ": 33, "effective_density_of_conduction_states_at_300_K_per_cm3": 4.8e+21, "conduction_bottom_at": "R", "distance_to_the_next_conduction_band_eV": 0.0, "hole_mass_mₑ": 5.2, "hole_masses_by_direction_mₑ": {"in the ab plane": 4.2, "along c": 10}, "hole_density_of_states_mass_mₑ": 21, "effective_density_of_valence_states_at_300_K_per_cm3": 2.5e+21, "valence_top_at": "Γ", "distance_to_the_next_valence_band_eV": 0.0}, "structure": {"cell": {"a": 7.924, "c": 5.847}, "sites": [["Rb", "2a", 0, 0, 0], ["Rb", "4h", 0.189, 0.689, 0.5], ["Ni", "2d", 0, 0.5, 0], ["F", "2b", 0, 0, 0.5], ["F", "4g", 0.1585, 0.6585, 0], ["F", "8k", 0.3888, 0.8888, 0.2167]], "relaxed_in": "r²SCAN+U (U = 2.4 eV on Ni)", "starting_structure": "a measured one from the Crystallography Open Database"}, "ground_state": {"method": "r²SCAN+U", "program": "dft", "energy_above_hull_meV_per_atom": 4, "magnetic_order": "none"}, "notes_on_the_results": {"notes": ["Electrons, whose edge lies at R: 100 mₑ in the ab plane and 13.9 along c, with a harmonic mean of 32.9. Their density-of-states mass, with all bands and valleys, is 33.2 mₑ. Two bands meet at the edge, to within 5 meV.", "Two bands meet at the valence top, to within 5 meV.", "The gap of these bands, 1.34 eV, is well under HSE06's with spin–orbit coupling, 2.85, but HSE06 can overstate the gaps of such compounds, so either may be the nearer."], "on_the_method": {"known_error": "We have no test on bands as narrow as its electrons' and holes', whose masses depend strongly on the functional and the U, and whose real carriers often hop as small polarons."}}, "run_times": {"this_property": ["r²SCAN+U single point with band energies, 6 runs (22 atoms, 175 k-points): from 11 s (bands at 26 k-points) to 52 s (bands at 320 k-points) on 16 vCPUs (Intel Xeon), summing to 3.1 min.", "r²SCAN+U single point with band energies (22 atoms, 175 k-points, bands at 2 k-points): 33 s on 4 vCPUs (Intel Xeon).", "BoltzTraP2, band interpolation and Boltzmann transport (22 atoms, 10 bands, 510 irreducible k-points): 9 s on 4 vCPUs (AMD EPYC).", "Together these used 53 vCPU-minutes."]}}